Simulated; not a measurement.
{"formula": "Fr2NaAmBr6", "space_group": "Fm-3m", "property": "relaxed structure and formation energy", "method": {"name": "r²SCAN+rVV10", "program": "dft", "known_error": "On compounds of Pa to Cm in our tests, with or without rVV10, it missed over 50 measured formation enthalpies by 0.07 to 0.08 eV per atom and 147 volumes by 2.2% on average."}, "notes": ["DFT took every step of the relaxation. No distortion of lower symmetry was looked for, except any that an order of spins or orbitals brings, so the crystal may be unstable against one.", "The values with spin–orbit coupling rest on a further run, with no atom moved and the spins started along c. All the others leave it out. With Pa to Cm we haven't tested the coupling's effect on the formation energy against measurement, and it can differ much between functionals and between programs.", "The hull is built from a list of measured and predicted phases of these elements, in the same method. Most of those were relaxed by a learned potential and then loosely by DFT, which in a few left the potential's cell as it was.", "The density takes Am's mass number as 243.", "Our list of phases has no other structure of this formula, so none was compared.", "Nearly all the compounds of Am and Fr from which the hull is built are copies of like elements' compounds, so a missing competing phase is likelier than usual.", "A partly filled 5f shell has several states in r²SCAN, and a calculation can end in one that is up to 0.1 eV per atom above the lowest, with another gap and another ranking of the magnetic orders. In our tests against measurement, r²SCAN bound trivalent americium too weakly, by about 0.8 eV for each Am atom, and tetravalent by 0.4. So it can make americium divalent where it really isn't.", "The moments on americium are the spins alone, without the orbital moment. In trivalent americium, the usual kind, the orbital moment cancels the spin, so americium may really have no moment.", "Francium and americium have no stable isotopes, so this crystal is radioactive.", "With spin–orbit coupling a gap in r²SCAN+rVV10 is usually too narrow, so it needn't be nearer the real one than the gap without.", "r²SCAN+rVV10 can choose the wrong magnetic order, or give one to a crystal that really has none."], "caution": "Some of these results are doubtful; see the notes after them.", "values": {"formation_energy_eV_per_atom": -1.948, "energy_above_hull_meV_per_atom": 0, "band_gap_eV": 0.47, "gap_is_direct": false, "least_direct_gap_eV": 0.54, "density_g_per_cm3": 5.38, "volume_Å3_per_atom": 36.77, "magnetic_order": "ferromagnetic", "kind_of_order_is_decided_in_this_method": false, "net_moment_μB_per_formula_unit": 6.0, "formation_energy_with_spin_orbit_eV_per_atom": -1.957, "band_gap_with_spin_orbit_eV": 0.37, "dimensions_of_bonding": 3, "is_polar": false, "nearest_neighbours_Å": {"Am–Br": 2.84, "Na–Br": 2.85, "Fr–Br": 4.02}, "neighbours": {"Fr": "12 Br at 4.02 Å [FrBr₁₂ cuboctahedron]", "Na": "6 Br at 2.85 Å [NaBr₆ octahedron]", "Am": "6 Br at 2.84 Å [AmBr₆ octahedron]", "Br": "1 Am at 2.84 Å, 1 Na at 2.85 Å and 4 Fr at 4.02 Å"}, "lowest_mixture_of_other_formulas": [{"formula": "Fr2AmBr5", "space_group": "Pnma", "share_of_atoms": 0.8, "formation_energy_eV_per_atom": -1.964, "structure_is_by_analogy": true}, {"formula": "NaBr", "space_group": "Fm-3m", "share_of_atoms": 0.2, "formation_energy_eV_per_atom": -1.8, "structure_is_from": "the Materials Project"}], "energy_above_that_mixture_meV_per_atom": -17}, "structure": {"cell": {"a": 11.372}, "sites": [["Fr", "8c", 0.25, 0.25, 0.25], ["Na", "4a", 0, 0, 0], ["Am", "4b", 0.5, 0.5, 0.5], ["Br", "24e", 0.2505, 0, 0]], "relaxed_in": "r²SCAN+rVV10", "before_relaxation": {"source": "a guess, made by putting other elements into another crystal's structure, with its cell estimated from like compounds, by learned potentials and a fit to DFT's volumes", "space_group": "Fm-3m", "cell": {"a": 11.551}, "sites": [["Fr", "8c", 0.25, 0.25, 0.25], ["Na", "4a", 0, 0, 0], ["Am", "4b", 0.5, 0.5, 0.5], ["Br", "24e", 0.2509, 0, 0]]}}, "notes_on_the_results": {"notes": ["Through its 6 Br, Na shares corners with 6 Am. Through its 6 Br, Am shares corners with 6 Na. That count leaves out Fr.", "The formation energy is relative to bcc Fr (a calculated form, as the solid has never been made), bcc Na, double hcp Am (antiferromagnetic in r²SCAN+rVV10, unlike the real metal) and solid Br₂.", "The relaxed crystal is itself among the listed phases, one built by analogy with a form of Cs₂NaNdBr₆.", "The magnetic order is undecided, since the lowest states are too close to rank with confidence. The spins lie 8.0 Å or more apart and hardly couple, so they would be paramagnetic at all but the lowest temperatures.", "A distortion to a lower symmetry strains the crystal by up to 1.0% and shifts atoms by up to 0.02 Å, which is averaged out in the structure that is given.", "The band gap is indirect, from Γ to L. Both edges of the gap belong to the majority spin. The least direct gap within one spin lies at L. r²SCAN puts the filled 5f levels of americium too high and the empty ones too low, so the real gap may be much wider than r²SCAN's, as it was by 1.5 to 2 eV in our tests of three dioxides.", "Spin–orbit coupling changes the gap by at most a third, and on average narrows the direct gaps by under a third of the least one, so the bands are taken not to be inverted by it."]}, "run_times": {"relaxation_and_ground_state": ["r²SCAN+rVV10 single point, 10 runs (10 atoms, spin-polarised): from 29 s (4×4×4 k-mesh, light settings) to 57 s (3×3×3 k-mesh) on 4 vCPUs (Intel Xeon), summing to 7.0 min.", "r²SCAN+rVV10 single point, 6 runs (spin-polarised): from 19 s (10 atoms, 5×5×5 k-mesh) to 4.1 min (20 atoms, 64 k-points) on 16 vCPUs (Intel Xeon), summing to 7.1 min.", "r²SCAN+rVV10 relaxation, 8 runs (spin-polarised): from 46 s (10 atoms, 6×6×6 k-mesh, 2 steps) to 15 min (20 atoms, 64 k-points, 4 steps) on 16 vCPUs, summing to 36 min.", "r²SCAN+rVV10 relaxation (20 atoms, 108 k-points, spin-polarised, 4 steps): 3.4 min on 32 vCPUs (AMD EPYC).", "r²SCAN+rVV10 single point with band energies, 3 runs (10 atoms, 5×5×5 k-mesh, spin-polarised): from 30 s (bands at 14 k-points) to 49 s (bands at 61 k-points) on 16 vCPUs (Intel Xeon), summing to 1.8 min.", "r²SCAN+rVV10 single point with band energies (10 atoms, 3×3×3 k-mesh, bands at 13 k-points, spin-polarised): 50 s on 4 vCPUs (Intel Xeon).", "r²SCAN+rVV10+SOC single point with band energies, 2 runs (10 atoms, 3×3×3 k-mesh): 2.5 min (bands at 13 k-points) and 4.5 min (with a search for the band edges over many further k-points) on 16 vCPUs (Intel Xeon).", "Together these used 16 vCPU-hours."]}}